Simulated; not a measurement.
{"formula": "Sr2YMnO5", "space_group": "Cmc2_1", "property": "altermagnetism and spin splitting", "method": {"name": "r²SCAN+U (U = 1.7 eV on Mn)", "program": "dft", "known_error": "Its classing of a given order agreed with a second analysis for all 137 antiferromagnets in our tests, so it is as sure as the calculated order and structure."}, "notes": ["The remaining notes are on the crystal's structure and ground state.", "In our tests on oxides, the gap in r²SCAN with a U missed measured ones by 0.5 eV on average, and was about as often too wide as too narrow.", "r²SCAN+U can choose the wrong magnetic order, or give one to a crystal that really has none."], "values": {"is_altermagnet": false, "largest_spin_moment_within_a_sphere_μB": 3.26, "best_other_order_less_best_altermagnet_meV_per_magnetic_atom": -24}, "structure": {"cell": {"a": 3.452, "b": 13.289, "c": 11.279}, "sites": [["Sr", "4a", 0, 0.0896, 0], ["Sr", "4a", 0, 0.149, 0.3767], ["Y", "4a", 0, 0.2107, 0.657], ["Mn", "4a", 0, 0.4782, 0.2365], ["O", "4a", 0, 0.0456, 0.6462], ["O", "4a", 0, 0.2726, 0.0252], ["O", "4a", 0, 0.3322, 0.2823], ["O", "4a", 0, 0.3789, 0.6951], ["O", "4a", 0, 0.4858, 0.9006]], "relaxed_in": "r²SCAN+U (U = 1.7 eV on Mn)", "starting_structure": "a calculated one from the Alexandria database"}, "ground_state": {"method": "r²SCAN+U", "program": "dft", "energy_above_hull_meV_per_atom": 92, "magnetic_order": "antiferromagnetic"}, "notes_on_the_results": {"notes": ["In the calculated order, spins are opposed in all of the Mn–Mn pairs at 3.45 Å. The real crystal's pattern can be another.", "It isn't an altermagnet, since a translation takes one spin's atoms to the other's, which makes the two spins' bands the same at every k-point. Of the orders that were searched, the best altermagnet lies 24 meV per Mn higher. That compares the best order of each sort on the structure and k-points of the search's rougher runs, and so leaves out what each gains by relaxing."]}}